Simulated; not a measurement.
{"formula": "Sc3Ag2Zn4", "space_group": "C2/m", "property": "relaxed structure and formation energy", "method": {"name": "r²SCAN", "program": "dft", "known_error": "On alloys and other crystals with few anions or none in our tests, it missed measured formation enthalpies by 0.05 eV per atom and volumes by 1.5% on average. Its competing phases and elements may have used any of our builds. Put on one zero, their energies agreed within 0.13 meV per atom in nine of ten, but about one magnetic run in fifty ended in another state."}, "notes": ["A learned potential took the relaxation's first steps, and DFT finished it. No distortion of lower symmetry was looked for, except any that an order of spins or orbitals brings, so the crystal may be unstable against one.", "The hull is built from a list of measured and predicted phases of these elements, in the same method. Most of those were relaxed by a learned potential and then loosely by DFT, which in a few left the potential's cell as it was.", "In our tests the cohesive energies of 22 transition metals missed by 0.4 eV per atom on average, and a compound carries its elements' errors in proportion.", "The states at the Fermi level are averaged over about 0.1 eV.", "A label such as Sc1 counts that element's sites, in the structure's order.", "The formation energy is relative to hcp Sc (ferromagnetic in r²SCAN, unlike the real metal; the moments lower that metal by about 40 meV per Sc atom), fcc Ag and hcp Zn.", "Our list of phases has no other structure of this formula, so none was compared."], "structure": {"cell": {"a": 9.915, "b": 4.431, "c": 8.306, "beta": 118.7}, "sites": [["Sc", "2a", 0, 0, 0], ["Sc", "4i", 0.332, 0, 0.3346], ["Ag", "4i", 0.3914, 0, 0.7264], ["Zn", "4i", 0.0516, 0, 0.3904], ["Zn", "4i", 0.2761, 0, 0.949]], "relaxed_in": "r²SCAN", "before_relaxation": {"source": "a calculated one from the Alexandria database", "space_group": "C2/m", "cell": {"a": 9.991, "b": 4.501, "c": 8.396, "beta": 120.15}, "sites": [["Sc", "2a", 0, 0, 0], ["Sc", "4i", 0.3332, 0, 0.3328], ["Ag", "4i", 0.3886, 0, 0.7235], ["Zn", "4i", 0.0523, 0, 0.3909], ["Zn", "4i", 0.2759, 0, 0.9485]]}}, "values": {"formation_energy_eV_per_atom": -0.321, "energy_above_hull_meV_per_atom": 47, "cohesive_energy_eV_per_atom": 2.96, "band_gap_eV": 0.0, "states_at_fermi_level_per_eV_per_atom": 0.54, "unenhanced_sommerfeld_coefficient_mJ_per_K2_per_mol_of_atoms": 1.28, "density_g_per_cm3": 6.35, "volume_Å3_per_atom": 17.78, "magnetic_order": "none", "dimensions_of_bonding": 3, "is_polar": false, "nearest_neighbours_Å": {"Zn–Zn": 2.48, "Ag–Zn": 2.59, "Sc–Zn": 2.96}, "neighbours": {"Sc1": "8 Zn (2 at 2.96, 4 at 3.02 and 2 at 3.03 Å), 4 Ag at 2.98 Å and 2 Sc at 3.13 Å", "Sc2": "8 Zn (3 at 2.98, 2 at 2.99 and 3 at 3.03 Å), 4 Ag (2 at 3.00 and 2 at 3.02 Å) and 2 Sc at 3.13 and 3.14 Å", "Ag": "5 Zn (3 at 2.59 to 2.60 and 2 at 3.10 to 3.18 Å) and 6 Sc (2 at 2.98, 2 at 3.00 and 2 at 3.02 Å)", "Zn1": "2 Zn at 2.48 and 3.12 Å, 3 Ag (2 at 2.59 and 1 at 3.18 Å) and 6 Sc (2 at 2.98, 2 at 2.99 and 2 at 3.03 Å)", "Zn2": "3 Zn (2 at 2.51 and 1 at 3.12 Å), 2 Ag at 2.60 and 3.10 Å and 6 Sc at 2.96 to 3.03 Å"}, "shortest_distances_of_other_pairs_Å": {"Ag–Ag": 3.99}, "lowest_mixture_of_other_formulas": [{"formula": "ScZn2", "space_group": "P6/mmm", "share_of_atoms": 0.667, "formation_energy_eV_per_atom": -0.407, "structure_is_by_analogy": true}, {"formula": "ScAg2", "space_group": "I4/mmm", "share_of_atoms": 0.333, "formation_energy_eV_per_atom": -0.292, "structure_is_from": "the Materials Project"}], "energy_above_that_mixture_meV_per_atom": 47}, "notes_on_the_results": {"notes": ["No lower state came from starting with parallel or opposed spins."]}, "run_times": {"relaxation_and_ground_state": ["The learned potential PET-MAD, first guess at the structure, which DFT may not use (9 atoms): 17 s on 4 vCPUs (AMD EPYC).", "r²SCAN single point, 3 runs (9 atoms): from 12 s (240 k-points, light settings) to 16 s (60 k-points, spin-polarised) on 4 vCPUs (AMD EPYC), summing to 41 s.", "r²SCAN single point, 9 runs: from 5 s (9 atoms, 240 k-points, spin-polarised, light settings) to 18 s (18 atoms, 120 k-points, spin-polarised, light settings) on 16 vCPUs (AMD EPYC), summing to 1.8 min.", "r²SCAN relaxation (9 atoms, 240 k-points, 5 steps): 12 s on 16 vCPUs (AMD EPYC).", "r²SCAN single point with band energies (9 atoms, 288 k-points, bands at 414 k-points): 16 s on 16 vCPUs (AMD EPYC).", "Together these used 40 vCPU-minutes."]}}